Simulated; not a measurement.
{"formula": "CaCuCmO3Cl", "space_group": "P4/nmm", "property": "magnetic ground state among collinear orders", "method": {"name": "r²SCAN+U (U = 3 eV on Cu)", "program": "dft", "known_error": "It can choose the wrong order, or give one to a crystal that really has none, and on three antiferromagnets of divalent Cu in our tests, r²SCAN with a U made the strongest coupling 1.3 to 1.9 times the measured one."}, "notes": ["The moments are spins alone, and a site's is that within a sphere whose radius is about 0.4 of its atom's shortest bond.", "The values with spin–orbit coupling rest on a further run, with no atom moved and the spins started along c. All the others leave it out.", "Nearly all the compounds of Cm from which the hull is built are copies of like elements' compounds, so a missing competing phase is likelier than usual.", "The ground state's band edges weren't searched for again with spin–orbit coupling, so its gap with that may be too wide. The ground state's two gaps alone don't show whether spin–orbit coupling has inverted the bands.", "In our tests on ten oxides and oxychlorides of divalent Cu, the gap in r²SCAN with a U missed measured ones by 0.4 eV on average, and was from 1.0 too narrow to 0.4 too wide.", "With spin–orbit coupling a gap in r²SCAN+U is usually too narrow, unless the bands are inverted, so it needn't be nearer the real one than the gap without."], "caution": "Some of these results are doubtful; see the notes after them.", "values": {"magnetic_order": "antiferromagnetic", "kind_of_order_is_decided_in_this_method": true, "net_moment_μB_per_formula_unit": 0.0, "site_moments_μB": {"Cu": [0.58, -0.58], "Cm": [6.33, -6.33]}, "with_spin_orbit": {"sizes_of_spin_moments_μB": {"Cu": 0.57, "Cm": 6.15}}, "without_it_on_the_same_k_points": {"sizes_of_spin_moments_μB": {"Cu": 0.58, "Cm": 6.33}}, "list_of_orders": [{"order": "the ground state's order (spins opposed in half of the Cm–Cu pairs at 3.29 Å, all of the Cu–Cu pairs at 3.90 Å, all of the Cm–Cu pairs at 4.28 Å and half of the Cu–Cu pairs at 7.95 Å)", "energy_meV_per_magnetic_atom": -101}, {"order": "spins opposed in half of the Cm–Cu pairs at 3.29 Å, all of the Cu–Cu pairs at 3.90 Å, none of the Cm–Cu pairs at 4.28 Å and half of the Cu–Cu pairs at 7.95 Å", "energy_meV_per_magnetic_atom": -101}, {"order": "spins opposed in half of the Cm–Cu pairs at 3.29 Å, half of the Cu–Cu pairs at 3.90 Å, none of the Cm–Cu pairs at 4.28 Å and half of the Cu–Cu pairs at 7.95 Å", "energy_meV_per_magnetic_atom": -51}, {"order": "Cm opposed to Cu (spins opposed in all of the Cm–Cu pairs at 3.29 Å, none of the Cu–Cu pairs at 3.90 Å, all of the Cm–Cu pairs at 4.28 Å and none of the Cu–Cu pairs at 7.95 Å)", "energy_meV_per_magnetic_atom": -8.3}, {"order": "parallel spins (0.1 μB on Cu)", "energy_meV_per_magnetic_atom": 0}]}, "structure": {"origin_choice": 2, "cell": {"a": 3.901, "c": 13.56}, "sites": [["Ca", "2c", 0.25, 0.25, 0.338], ["Cu", "2c", 0.25, 0.25, 0.7745], ["Cm", "2c", 0.25, 0.25, 0.0911], ["O", "2a", 0.75, 0.25, 0], ["O", "4f", 0.75, 0.25, 0.2269], ["Cl", "2c", 0.25, 0.25, 0.5754]], "relaxed_in": "r²SCAN+U (U = 3 eV on Cu)", "starting_structure": "a guess, made by putting other elements into another crystal's structure, with its cell estimated from like compounds, by learned potentials and a fit to DFT's volumes"}, "ground_state": {"method": "r²SCAN+U", "program": "dft", "energy_above_hull_meV_per_atom": 10}, "notes_on_the_results": {"notes": ["By their coarse meshes of k-points, the list's energies can be several meV off.", "Spins are opposed in half of the Cm–Cu pairs at 3.31 Å and in half of the Cm–Cm pairs at 3.70 Å. The pairs that O bridges at over 140° are Cu–O–Cu at 3.90 Å (179°), all opposed.", "This is the lowest state found from 14 collinear starts. The list's distances and energies, per Cu or Cm atom, are from rougher runs with fewer k-points, on the structure relaxed from parallel spins. With the two compared states relaxed and with the full k-points, this state lies 97 meV per Cu or Cm atom below the state that parallel spins led to. The list leaves out further states, from −50 up. In the list, the states at −8.3 and 0 are metals.", "The electrons with a U may settle in several states, and this is the lowest that a search found in this cell."]}}